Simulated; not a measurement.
{"formula": "SrIr4Ga6", "space_group": "P-6m2", "property": "Bader charges", "method": {"name": "r²SCAN, with Bader's analysis of the density", "program": "our DFT code", "known_error": "In our tests on over 100 crystals, our DFT code's and VASP's mean charges of an element differed by 0.01 e in the median, and by about 0.3 e at most, in perchlorates, where our DFT code's match a calculation with all the electrons."}, "notes": ["Sites are numbered by element in the order of the structure's list, and are given only where an element's atoms differ by 0.05 e or more.", "A Bader charge is not an oxidation state: in a salt it's usually smaller, and in an alloy it also counts how the atoms share the space.", "Our own script averages the atoms' charges, and gives any maximum of the density on a bond between two like atoms of a non-metal or metalloid to those atoms.", "Electrons between the atoms, as in an electride, count as an atom's unless the density has a maximum there.", "The values leave out spin–orbit coupling."], "structure": {"cell": {"a": 7.414, "c": 3.89}, "sites": [["Sr", "1a", 0, 0, 0], ["Ir", "1c", "1/3", "2/3", 0], ["Ir", "3k", 0.7944, 0.2056, 0.5], ["Ga", "3j", 0.5321, 0.4679, 0], ["Ga", "3k", 0.1939, 0.8061, 0.5]], "relaxed_in": "r²SCAN", "starting_structure": "a calculated one from the Alexandria database"}, "values": {"mean_charges_e": {"Sr": 1.38, "Ir": -1.2, "Ga": 0.57}, "charges_of_unlike_sites_e": {"Ir1": -1.44, "Ir2": -1.12, "Ga1": 0.67, "Ga2": 0.46}, "mean_basin_volumes_Å3": {"Sr": 16.9, "Ir": 22.1, "Ga": 13.3}}, "ground_state": {"method": "r²SCAN", "program": "our DFT code", "energy_above_hull_meV_per_atom": 67, "magnetic_order": "none"}, "run_times": {"this_property": ["Our DFT code, r²SCAN single point with Bader charges (11 atoms, 637 k-points): 53 s on 4 vCPUs (Intel Xeon)."]}}